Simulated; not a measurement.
{"formula": "Cu3NiCl8", "space_group": "C2/m", "property": "magnetic ground state among collinear orders", "method": {"name": "r²SCAN+U+rVV10 (U = 2.4 eV on Ni)", "program": "dft", "known_error": "On oxides and halides with a U in our tests, it told rightly whether a magnet has a net moment or is an antiferromagnet in 158 of 184, missed measured ordered moments by 0.3 μB on average, and gave an order to 10 of 11 that really have none. Its competing phases and elements may have used any of our builds. Put on one zero, their energies agreed within 0.13 meV per atom in nine of ten, but about one magnetic run in fifty ended in another state."}, "notes": ["The moments are spins alone, and a site's is that within a sphere whose radius is about 0.4 of its atom's shortest bond.", "A label such as Cu1 counts that element's sites, in the structure's order.", "r²SCAN binds monovalent Cu in halides too weakly against divalent Cu and the metal, by 0.3 to 0.5 eV for each Cu atom in our tests against measurement. So it makes the real CuCl, CuBr and CuI unstable, and halides with less Cu too stable."], "caution": "Some of these results are doubtful; see the notes after them.", "values": {"magnetic_order": "antiferromagnetic", "kind_of_order_is_decided_in_this_method": true, "net_moment_μB_per_formula_unit": 0.0, "site_moments_μB": {"Cu1": [0.57, -0.57], "Cu2": [0.58, -0.58], "Ni": [1.67, -1.67], "Cl1": [0.16, -0.16], "Cl2": [0.2, -0.2], "Cl3": [0.13, -0.13]}, "list_of_orders": [{"order": "the ground state's order (spins opposed in none of the Cu1–Ni pairs at 3.34 Å, none of the Cu1–Cu2 pairs at 3.63 Å, none at 5.96 Å and all at 5.99 Å)", "energy_meV_per_magnetic_atom": -2.7}, {"order": "spins opposed in half of the Cu1–Ni pairs at 3.34 Å, 1/4 of the Cu1–Cu2 pairs at 3.63 Å, 3/4 at 5.96 Å and 1/4 at 5.99 Å", "energy_meV_per_magnetic_atom": -0.5}, {"order": "spins opposed in half of the Cu1–Ni pairs at 3.34 Å, 3/4 of the Cu1–Cu2 pairs at 3.63 Å, 1/4 at 5.96 Å and 3/4 at 5.99 Å", "energy_meV_per_magnetic_atom": -0.3}, {"order": "parallel spins", "energy_meV_per_magnetic_atom": 0}, {"order": "spins opposed in all of the Cu1–Ni pairs at 3.34 Å, all of the Cu1–Cu2 pairs at 3.63 Å, all at 5.96 Å and none at 5.99 Å", "energy_meV_per_magnetic_atom": 3.5}, {"order": "Cu opposed to Ni (spins opposed in all of the Cu1–Ni pairs at 3.34 Å, none of the Cu1–Cu2 pairs at 3.63 Å, none at 5.96 Å and none at 5.99 Å)", "energy_meV_per_magnetic_atom": 11.0}]}, "structure": {"cell": {"a": 12.894, "b": 6.689, "c": 6.805, "beta": 123.08}, "sites": [["Cu", "2a", 0, 0, 0], ["Cu", "4e", 0.25, 0.25, 0], ["Ni", "2b", 0, 0.5, 0], ["Cl", "4i", 0.261, 0, 0.2376], ["Cl", "4i", 0.2669, 0, 0.7797], ["Cl", "8j", 0.0058, 0.2421, 0.2422]], "relaxed_in": "r²SCAN+U+rVV10 (U = 2.4 eV on Ni)", "starting_structure": "a calculated one from the Alexandria database"}, "ground_state": {"method": "r²SCAN+U+rVV10", "program": "dft", "energy_above_hull_meV_per_atom": 17}, "notes_on_the_results": {"notes": ["By their coarse meshes of k-points, the list's energies can be several meV off.", "Spins are parallel out to 3.63 Å, and opposed in half of the Cu1–Cu2 pairs at 5.96 Å and in half of the Cu2–Ni pairs at 5.96 Å. The spins form alternating (001) layers, 5.7 Å apart.", "This is the lowest state found from 32 collinear starts. The list's distances and energies, per Cu or Ni atom, are from rougher runs with fewer k-points, on the structure relaxed from parallel spins. With the two compared states relaxed and with the full k-points, this state lies 2.9 meV per Cu or Ni atom below parallel spins. The list leaves out further states, from −0.2 up.", "The crystal has moments on Cu, which has no U, and in our tests on such compounds the gap in r²SCAN+U+rVV10 was typically a third of HSE06's."]}}